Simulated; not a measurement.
{"material": "amorphous Hf₀.₇Ti₀.₃O₂ on 4H-SiC", "family": "amorphous insulators on GaN and silicon carbide", "design": {"channel": "4H-SiC", "host": "Hf", "guest": "Ti", "share": 0.3, "nitrogen": 0}, "what": "one cell of amorphous Hf₀.₇Ti₀.₃O₂", "formula": "Hf23Ti10O66", "method": "Quenched from the melt with the learned potential PET-MAD, which also gave the vibrations, and relaxed with its cell in r²SCAN (our DFT code). The gap with vibrations is from one snapshot, so its difference from the gap at rest is noisy. A gap is at Γ. It passes over one filled level for every 20 anions, and up to as many empty ones that are spread over fewer than ten atoms. The optical permittivity is from r²SCAN in VASP.", "check_against_measurements": {"summary": "Barriers for holes were compared with 18 photoemission values from three groups, mostly of simple oxides on GaN. A change of insulator within one group's values was 0.63 eV off, against 1.03 eV for predicting no change, but among the metal oxides alone it was hardly better than predicting no change. Barriers for electrons failed the same check (1.6 eV off, no better than no change), and oxynitrides, the interface's own dipole and the other properties are unchecked.", "properties": {"barrier for holes": {"bar": "missed, with an error in a change of 0.63 eV, where 0.5 was allowed and predicting no change gives 1.03", "least_change_taken_as_resolved": "0.65 eV"}}, "failed": {"barrier for electrons": "an error in a change of 1.63 eV, against a bar of 0.50 and 1.60 for predicting no change"}}, "caveats": ["The hybrid's gaps of these glasses can miss those of real films by about 2 eV either way. Silica's is 9.9 eV against a measured 8.9 (Afanas'ev and Stesmans, 2000), and MgO's barriers on GaN are 2.3 eV for holes and 0.1 for electrons, against a measured 1.2 and 2.8 (Supardan and colleagues, 2019)."], "caution": "Some of these results are doubtful; see the notes after them.", "quench_ps": 14.1, "partly_crystallised": false, "density_g_cm3": 7.895, "optical_permittivity_zz": 4.62, "gap_ev": {"r2scan": 3.653, "hse06": 4.881, "dielectric_dependent_pbe0": 5.326, "dielectric_dependent_pbe0_with_vibrations": 4.808}, "cations": {"Hf": {"anions_around": 6.696, "median_bond_angstrom": 2.126}, "Ti": {"anions_around": 6.0, "median_bond_angstrom": 1.943}}, "largest_force_left_ev_angstrom": 0.02, "structure_from_learned_potential": {"lattice_angstrom": [[10.665, 0.0, 0.0], [0.0, 10.665, 0.0], [0.0, 0.0, 10.665]], "sites_fractional": [["O", 0.3335, 0.374, 0.3738], ["O", 0.3945, 0.5364, 0.9584], ["O", 0.8954, 0.3112, 0.4481], ["Hf", 0.4411, 0.0227, 0.2107], ["Hf", 0.939, 0.6819, 0.4039], ["O", 0.5503, 0.1934, 0.2795], ["Ti", 0.4297, 0.9079, 0.7762], ["Hf", 0.903, 0.9334, 0.2119], ["O", 0.5783, 0.7747, 0.5068], ["O", 0.4275, 0.7517, 0.858], ["Ti", 0.2935, 0.2167, 0.4928], ["O", 0.0338, 0.7842, 0.2705], ["O", 0.4742, 0.5255, 0.6543], ["Hf", 0.415, 0.6957, 0.0624], ["O", 0.5617, 0.4282, 0.846], ["O", 0.9949, 0.6892, 0.7661], ["O", 0.0324, 0.9056, 0.072], ["Ti", 0.4229, 0.2979, 0.2499], ["O", 0.3598, 0.7046, 0.4671], ["O", 0.5968, 0.2231, 0.7564], ["Hf", 0.1907, 0.8399, 0.186], ["Hf", 0.1634, 0.3844, 0.7962], ["O", 0.1217, 0.2274, 0.4563], ["O", 0.9835, 0.5341, 0.522], ["O", 0.6073, 0.6803, 0.9938], ["O", 0.4784, 0.4513, 0.1776], ["O", 0.56, 0.4935, 0.4184], ["O", 0.0635, 0.7703, 0.532], ["Hf", 0.7225, 0.19, 0.1577], ["O", 0.2184, 0.7608, 0.011], ["Ti", 0.1485, 0.1562, 0.2212], ["O", 0.7628, 0.5288, 0.119], ["Hf", 0.6428, 0.61, 0.5605], ["O", 0.3174, 0.9009, 0.3151], ["Hf", 0.6599, 0.8992, 0.0057], ["Hf", 0.4094, 0.8929, 0.4887], ["Ti", 0.4558, 0.3791, 0.9891], ["O", 0.5387, 0.6701, 0.2455], ["O", 0.3182, 0.8308, 0.653], ["Hf", 0.377, 0.5645, 0.3487], ["O", 0.4755, 0.8706, 0.0902], ["O", 0.6118, 0.2949, 0.0264], ["Ti", 0.4665, 0.337, 0.6927], ["Hf", 0.8972, 0.5377, 0.6912], ["Hf", 0.6941, 0.3139, 0.4729], ["Hf", 0.0623, 0.4095, 0.4038], ["O", 0.0002, 0.3881, 0.7179], ["O", 0.1179, 0.1856, 0.8351], ["O", 0.839, 0.8578, 0.3886], ["O", 0.8184, 0.7929, 0.9342], ["O", 0.3158, 0.0607, 0.5243], ["O", 0.2931, 0.664, 0.2089], ["O", 0.821, 0.161, 0.8181], ["O", 0.3535, 0.3004, 0.8654], ["O", 0.3123, 0.1585, 0.301], ["O", 0.0867, 0.1504, 0.059], ["Hf", 0.2139, 0.671, 0.5896], ["Hf", 0.9351, 0.1266, 0.4521], ["O", 0.2015, 0.5442, 0.4417], ["O", 0.2643, 0.0212, 0.1162], ["Ti", 0.6638, 0.0576, 0.6875], ["O", 0.8534, 0.2924, 0.0418], ["O", 0.8246, 0.036, 0.0506], ["O", 0.5081, 0.2784, 0.5405], ["O", 0.2167, 0.5529, 0.73], ["O", 0.7167, 0.3549, 0.2836], ["O", 0.0058, 0.9287, 0.8268], ["O", 0.7431, 0.1437, 0.5409], ["O", 0.5153, 0.9843, 0.6305], ["O", 0.0514, 0.0422, 0.3006], ["O", 0.7667, 0.93, 0.6819], ["O", 0.7382, 0.4414, 0.6071], ["O", 0.9812, 0.5284, 0.277], ["O", 0.9862, 0.0168, 0.5835], ["O", 0.5454, 0.9525, 0.3524], ["O", 0.1073, 0.4202, 0.9721], ["O", 0.8208, 0.0962, 0.2917], ["Hf", 0.2573, 0.1453, 0.9545], ["Hf", 0.9344, 0.8559, 0.6586], ["O", 0.589, 0.9661, 0.8471], ["O", 0.0803, 0.3197, 0.2263], ["O", 0.8095, 0.4907, 0.8655], ["O", 0.8263, 0.6936, 0.5827], ["Hf", 0.9735, 0.4389, 0.0985], ["O", 0.3289, 0.0106, 0.8562], ["Hf", 0.0382, 0.7666, 0.9385], ["Hf", 0.9628, 0.0902, 0.9162], ["Ti", 0.5089, 0.601, 0.81], ["Hf", 0.7263, 0.3148, 0.8765], ["O", 0.655, 0.6528, 0.7502], ["O", 0.5981, 0.0578, 0.0997], ["O", 0.9574, 0.6219, 0.0274], ["O", 0.7484, 0.6243, 0.3675], ["Hf", 0.6609, 0.8052, 0.3368], ["O", 0.7455, 0.8318, 0.169], ["O", 0.2938, 0.3096, 0.6443], ["Ti", 0.775, 0.6309, 0.9724], ["Ti", 0.654, 0.5196, 0.2518], ["O", 0.3599, 0.2536, 0.0898]]}, "structure_after_r2scan": {"lattice_angstrom": [[10.274, -0.278, -0.118], [-0.278, 10.645, -0.19], [-0.118, -0.19, 10.859]], "sites_fractional": [["O", 0.293, 0.4211, 0.2904], ["O", 0.3922, 0.5261, 0.9738], ["O", 0.9006, 0.3161, 0.4576], ["Hf", 0.4547, 0.0355, 0.2353], ["Hf", 0.9349, 0.696, 0.4047], ["O", 0.5716, 0.2036, 0.2915], ["Ti", 0.4348, 0.8962, 0.7852], ["Hf", 0.9049, 0.9361, 0.2165], ["O", 0.518, 0.7197, 0.4597], ["O", 0.4198, 0.754, 0.882], ["Ti", 0.2962, 0.196, 0.5069], ["O", 0.0297, 0.7947, 0.278], ["O", 0.4765, 0.4935, 0.633], ["Hf", 0.4102, 0.6937, 0.0653], ["O", 0.5523, 0.4357, 0.8392], ["O", 0.0311, 0.6909, 0.7537], ["O", 0.0339, 0.9008, 0.0799], ["Ti", 0.4323, 0.3276, 0.2666], ["O", 0.2725, 0.7271, 0.4508], ["O", 0.5983, 0.2265, 0.7389], ["Hf", 0.193, 0.8465, 0.1922], ["Hf", 0.1742, 0.3821, 0.8174], ["O", 0.128, 0.2352, 0.4439], ["O", 0.0047, 0.5545, 0.5236], ["O", 0.6118, 0.6859, 0.9929], ["O", 0.5265, 0.4217, 0.1532], ["O", 0.5437, 0.4484, 0.385], ["O", 0.0533, 0.7882, 0.5363], ["Hf", 0.7317, 0.1949, 0.1498], ["O", 0.2234, 0.7659, 0.0181], ["Ti", 0.1542, 0.1747, 0.2299], ["O", 0.775, 0.5241, 0.1088], ["Hf", 0.6294, 0.6074, 0.5634], ["O", 0.3166, 0.9198, 0.3235], ["Hf", 0.6611, 0.8972, 0.0099], ["Hf", 0.3896, 0.887, 0.4952], ["Ti", 0.4661, 0.3714, 0.9915], ["O", 0.5315, 0.6395, 0.2311], ["O", 0.3236, 0.8038, 0.6627], ["Hf", 0.3667, 0.5934, 0.3612], ["O", 0.5032, 0.8558, 0.1413], ["O", 0.6197, 0.2749, 0.9994], ["Ti", 0.4609, 0.3285, 0.6885], ["Hf", 0.8994, 0.538, 0.6813], ["Hf", 0.6883, 0.3015, 0.4501], ["Hf", 0.0738, 0.4165, 0.4044], ["O", 0.0166, 0.4042, 0.7205], ["O", 0.1182, 0.1947, 0.8513], ["O", 0.8245, 0.861, 0.384], ["O", 0.8274, 0.7927, 0.9233], ["O", 0.2866, 0.0402, 0.5407], ["O", 0.2878, 0.6765, 0.2149], ["O", 0.8175, 0.1601, 0.8083], ["O", 0.3564, 0.2846, 0.8708], ["O", 0.3274, 0.1772, 0.3203], ["O", 0.0953, 0.144, 0.0685], ["Hf", 0.1891, 0.6594, 0.6064], ["Hf", 0.9394, 0.1324, 0.4521], ["O", 0.2358, 0.5076, 0.4927], ["O", 0.2853, 0.0196, 0.1225], ["Ti", 0.6703, 0.0589, 0.6797], ["O", 0.8671, 0.2922, 0.024], ["O", 0.8253, 0.0343, 0.0518], ["O", 0.4822, 0.2567, 0.5286], ["O", 0.2732, 0.5532, 0.7547], ["O", 0.7522, 0.3596, 0.2735], ["O", 0.0119, 0.9419, 0.8344], ["O", 0.7385, 0.1429, 0.5346], ["O", 0.5123, 0.9725, 0.6355], ["O", 0.0616, 0.0488, 0.3016], ["O", 0.765, 0.9287, 0.6706], ["O", 0.7329, 0.4452, 0.5873], ["O", 0.9981, 0.5418, 0.2847], ["O", 0.9879, 0.0326, 0.5872], ["O", 0.5504, 0.9493, 0.3773], ["O", 0.1144, 0.4284, 0.9838], ["O", 0.8245, 0.1029, 0.287], ["Hf", 0.2672, 0.1347, 0.9664], ["Hf", 0.9429, 0.8721, 0.664], ["O", 0.5989, 0.9637, 0.8525], ["O", 0.0557, 0.3167, 0.2291], ["O", 0.8007, 0.507, 0.8451], ["O", 0.8157, 0.6925, 0.5981], ["Hf", 0.9769, 0.4507, 0.1056], ["O", 0.3286, 0.0004, 0.8578], ["Hf", 0.0447, 0.7758, 0.9362], ["Hf", 0.9579, 0.1044, 0.9211], ["Ti", 0.4577, 0.5904, 0.7986], ["Hf", 0.7281, 0.3187, 0.861], ["O", 0.5836, 0.6872, 0.7232], ["O", 0.5943, 0.0591, 0.1034], ["O", 0.9667, 0.627, 0.0204], ["O", 0.7384, 0.6268, 0.3686], ["Hf", 0.6386, 0.798, 0.3126], ["O", 0.7538, 0.8175, 0.1614], ["O", 0.2833, 0.2925, 0.6549], ["Ti", 0.7771, 0.6352, 0.9705], ["Ti", 0.6675, 0.5098, 0.242], ["O", 0.3652, 0.2538, 0.1001]]}, "notes_on_the_results": {"known_limit": "Against 12 measured cases on GaN and SiC, ten of this method's conduction edges were within about 0.8 eV, as often high as low. MgO's was about 3 eV too low, and that of an oxide of Al and Ti 1.5 eV too high. So a change in the barrier for electrons between insulators was no better than predicting none. "}, "run_times": ["r²SCAN and HSE06 on the channel's crystal in our DFT code (8 atoms): 8 s on 16 vCPUs (Intel Xeon).", "melt, quench and vibrations of the glass with PET-MAD, 6 runs (99 atoms): 1,071 to 1,687 s each on 4 vCPUs (AMD EPYC, Intel Xeon).", "r²SCAN relaxation of the glass in our DFT code, 6 runs (99 atoms): 210 to 593 s each on 16 vCPUs (AMD EPYC).", "levels of the glass in our DFT code, once with HSE06 and twice with dielectric-dependent PBE0, 6 runs (99 atoms): 359 to 707 s each on 16 vCPUs (AMD EPYC, Intel Xeon).", "melt and quench of the insulator on the channel with PET-MAD, 10 runs (270 atoms): 765 to 1,961 s each on 16 vCPUs (AMD EPYC, Intel Xeon).", "r²SCAN relaxation of the stack in our DFT code, 10 runs (366 atoms): 201 to 482 s each on 16 vCPUs (AMD EPYC)."]}